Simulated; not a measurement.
{"formula": "C15H10O3", "space_group": "Cc", "property": "refractive index and optical absorption", "method": {"name": "r²SCAN+rVV10 by independent particles, moved to HSE06's gap, without excitons, local fields, phonons or spin–orbit coupling", "program": "dft", "known_error": "In our tests on three crystals of molecules or rare-gas atoms the refractive index was 6 to 9% too high, partly because their relaxed cells are denser than the measured ones."}, "notes": ["Local fields, which are strong in a molecule or a molecular ion, would lower the index most along its bonds, and can halve the birefringence, though they hardly changed a carbonate's.", "The onsets rest on HSE06's gap, which is too narrow in such crystals, and leave out excitons, which lower a real edge and so take back much of that error, or reverse it. In our two tests, that gap lay 0.3 and 0.4 eV above the measured edge of absorption.", "Coordinates of k are in the reciprocal axes of the conventional cell.", "The remaining notes are on the crystal's structure and ground state.", "In a crystal of molecules, the gap in r²SCAN+rVV10 was typically 35 to 45% narrower than by G₀W₀ in our tests."], "values": {"refractive_index_at_long_wavelengths": 1.93, "electronic_permittivity": 3.73, "refractive_index_at_589_nm": 2.06, "refractive_index_at_589_nm_by_polarisation": {"at 46° from c": 1.65, "along b": 2.24, "at 40° from a": 2.24}, "birefringence_at_long_wavelengths": 0.478, "birefringence_at_589_nm": 0.586, "abbe_number": 7.5, "onset_of_direct_absorption_at_1_per_μm_eV": 2.97, "onset_above_band_gap_eV": 0.0, "onset_of_direct_absorption_at_10_per_μm_eV": 3.0, "direct_absorption_at_589_nm_per_μm": 0, "efficiency_of_an_ideal_solar_cell_0.5_μm_thick_by_direct_absorption_percent": 4.6}, "structure": {"cell": {"a": 5.037, "b": 20.94, "c": 10.049, "beta": 96.19}, "sites": [["C", "4a", 0, 0.0146, 0], ["C", "4a", 0.0119, 0.4342, 0.2751], ["C", "4a", 0.0681, 0.3489, 0.8472], ["C", "4a", 0.1333, 0.2981, 0.7674], ["C", "4a", 0.1418, 0.3267, 0.3508], ["C", "4a", 0.15, 0.1217, 0.0605], ["C", "4a", 0.1576, 0.3763, 0.2639], ["C", "4a", 0.1708, 0.0128, 0.9005], ["C", "4a", 0.2266, 0.2156, 0.431], ["C", "4a", 0.2909, 0.2668, 0.3506], ["C", "4a", 0.3231, 0.1188, 0.9617], ["C", "4a", 0.3336, 0.065, 0.8802], ["C", "4a", 0.3649, 0.1583, 0.4295], ["C", "4a", 0.4981, 0.2594, 0.2696], ["C", "4a", 0.4881, 0.4299, 0.5787], ["H", "4a", 0.0637, 0.2207, 0.4919], ["H", "4a", 0.0569, 0.2011, 0.7098], ["H", "4a", 0.1738, 0.394, 0.847], ["H", "4a", 0.1473, 0.1644, 0.121], ["H", "4a", 0.1805, 0.0289, 0.3373], ["H", "4a", 0.2258, 0.4721, 0.0897], ["H", "4a", 0.3116, 0.1188, 0.4913], ["H", "4a", 0.2908, 0.3031, 0.7029], ["H", "4a", 0.2874, 0.3727, 0.1853], ["H", "4a", 0.3495, 0.4287, 0.6541], ["O", "4a", 0.0311, 0.4813, 0.2], ["O", "4a", 0.3493, 0.4634, 0.0188], ["O", "4a", 0.4797, 0.1712, 0.9484]], "relaxed_in": "r²SCAN+rVV10", "starting_structure": "a measured one from the Crystallography Open Database"}, "ground_state": {"method": "r²SCAN+rVV10", "program": "dft", "energy_above_hull_meV_per_atom": 215, "magnetic_order": "none"}, "notes_on_the_results": {"notes": ["Every transition is moved up by 0.69 eV, which makes the least direct gap 2.97 eV, as in HSE06. That is also its band gap, to within 0.02 eV.", "The transition across r²SCAN+rVV10's least direct gap, at a point near k = (0.51, 0.09, −0.1), is weak: its Kane energy 2|p|²/m is 0.56 eV, as a mean over polarisations. The first transition at that point whose mean Kane energy is 1 eV or more lies 0.88 eV higher. But absorption is strong just above that gap, so the transition across the least direct gap doesn't describe the edge.", "The polarisations' onsets lie close together: their spread, from where one reaches 1 per μm to where all do, is 0.08 eV.", "Up to 10 eV, the mean ε₂, smoothed by 0.1 eV, has 5 peaks, of which the lowest in energy and the most prominent are 2.3 at 3.2 eV, 7.2 at 4.0 eV, 4.1 at 5.7 eV and 3.0 at 6.8 eV.", "Sunlight (AM1.5G) offers 2.1 mA/cm² above the band gap of 2.96 eV, of which a film 500 nm thick on a mirror, with no reflection at its front, absorbs 1.9. With only the radiative loss of a perfect absorber with that gap, a film's efficiency would be 4.6%.", "The remaining notes are on the crystal's structure and ground state.", "Its volume ends 7% smaller than in the measured structure from which it began. The calculation leaves out thermal and zero-point expansion."]}, "run_times": {"this_property": ["HSE06 single point with band energies (56 atoms, 20 k-points, bands at 6 k-points): 41 s on 16 vCPUs (AMD EPYC).", "r²SCAN+rVV10 single point with independent-particle optics (56 atoms, 45 k-points, 219 bands, k·p interpolation between the k-points): 53 s on 16 vCPUs (AMD EPYC).", "r²SCAN+rVV10 single point with independent-particle optics (56 atoms, 45 k-points, 1 k-point for the optics, 72 empty bands): 45 s on 16 vCPUs (AMD EPYC).", "Together these used 37 vCPU-minutes."]}}